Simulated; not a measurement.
{"formula": "GdFeO3", "space_group": "Pnma", "property": "refractive index and optical absorption", "method": {"name": "r²SCAN+U by independent particles, moved to HSE06's gap, without excitons, local fields, phonons or spin–orbit coupling", "program": "dft", "known_error": "We have no test on magnets, and in our tests on 54 other crystals with direct gaps over 1.2 eV, it missed the refractive index measured below the gap by 3% on average."}, "notes": ["In a magnet one shift for all transitions is crude, and those within an ion's own shell, which colour many such crystals, are missing. Its magnetic order, with its orbitals, has less symmetry than the given structure, and so adds to any difference between polarisations. Domains, or warmth, would average that part out. r²SCAN+U misplaces the f levels of Gd, so the transitions from or to them are unreliable.", "The onsets share the error of HSE06's gap. In our tests on 44 magnetic insulators of 3d metals, HSE06 missed the measured gap, mostly an edge of absorption, by 0.7 eV on average, and was usually too wide.", "Coordinates of k are in the reciprocal axes of the conventional cell.", "The remaining notes are on the crystal's structure and ground state.", "In our tests on oxides, the gap in r²SCAN with a U missed measured ones by 0.5 eV on average, and was about as often too wide as too narrow.", "r²SCAN+U can choose the wrong magnetic order, or give one to a crystal that really has none."], "caution": "The crystal's structure or ground state is in some doubt; see the notes after the results.", "values": {"refractive_index_at_long_wavelengths": 2.23, "electronic_permittivity": 4.95, "refractive_index_at_589_nm": 2.31, "refractive_index_at_589_nm_by_polarisation": {"along a": 2.33, "along b": 2.28, "along c": 2.31}, "birefringence_at_long_wavelengths": 0.038, "birefringence_at_589_nm": 0.045, "abbe_number": 19, "onset_of_direct_absorption_at_1_per_μm_eV": 3.73, "onset_above_band_gap_eV": 0.08, "onset_of_direct_absorption_at_10_per_μm_eV": 3.94, "direct_absorption_at_589_nm_per_μm": 0, "efficiency_of_an_ideal_solar_cell_0.5_μm_thick_by_direct_absorption_percent": 0.5}, "structure": {"cell": {"a": 5.619, "b": 7.684, "c": 5.347}, "sites": [["Gd", "4c", 0.0638, 0.25, 0.4831], ["Fe", "4a", 0, 0, 0], ["O", "4c", 0.4653, 0.25, 0.6039], ["O", "8d", 0.1987, 0.554, 0.6967]], "relaxed_in": "r²SCAN+U (U = 2.5 eV on Fe)", "starting_structure": "a measured one from the Crystallography Open Database"}, "ground_state": {"method": "r²SCAN+U", "program": "dft", "energy_above_hull_meV_per_atom": 0, "magnetic_order": "antiferromagnetic", "kind_of_order_is_decided_in_this_method": false}, "notes_on_the_results": {"notes": ["Every transition is moved up by 0.96 eV, which makes the least direct gap 3.65 eV, as in HSE06. That is also its band gap.", "The transition across r²SCAN+U's least direct gap, at the zone-boundary point k = (0, 0.5, 0.5), is weak: its Kane energy 2|p|²/m is 0.16 eV, as a mean over polarisations (0.00 along a, 0.45 along b and 0.02 along c). The first transition at that point whose mean Kane energy is 1 eV or more lies 1.23 eV higher.", "Some polarisation reaches 1 per μm at 3.68 eV, and at 3.84 eV all of them do, a spread of 0.16 eV. By axis, it is first reached at 3.72 eV along a, 3.68 eV along b and 3.84 eV along c.", "Up to 11 eV, the mean ε₂, smoothed, has peaks of 3.3 at 4.1 eV and 8.2 at 5.1 eV.", "The remaining notes are on the crystal's structure and ground state.", "Learned potentials relaxed some other structures of this formula and put them higher, and DFT didn't calculate them, so one may still be lower.", "The magnetic order is undecided, since the lowest states are too close to rank with confidence."]}, "run_times": {"this_property": ["HSE06 single point with band energies (20 atoms, 32 k-points, bands at 2 k-points, spin-polarised): 97 s on 16 vCPUs (AMD EPYC).", "r²SCAN+U single point with independent-particle optics, 2 runs (20 atoms, 180 k-points, spin-polarised): 1.8 min (1 k-point for the optics, 98 empty bands) and 34 min (122 empty bands) on 16 vCPUs (AMD EPYC).", "Together these used 10 vCPU-hours."]}}